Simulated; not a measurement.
{"material": "amorphous Hf₀.₉Lu₀.₁O₁.₉₅ on monolayer MoTe₂", "family": "amorphous insulators on monolayer channels", "design": {"channel": "MoTe2", "host": "Hf", "guest": "Lu", "share": 0.1, "nitrogen": 0}, "what": "one periodic stack of amorphous Hf₀.₉Lu₀.₁O₁.₉₅ and monolayer MoTe₂, with two interfaces", "formula": "Hf41Lu4Mo12H8O92Te24", "method": "A stack is periodic, with one perfect trigonal prismatic sheet of 12 formula units between the two faces of a film of the insulator. The film was melted and quenched alone by the learned potential PET-MAD, with every mass set to 25 u, and four hydrogens on each face, which extra anions balance (two H₂O in an oxide). Restraints kept it within 21 Å, the anions apart, and each hydrogen on an anion near its face. That potential, with D3's dispersion, laid the sheet on the film and set the stack's height. Then r²SCAN+rVV10 relaxed its atoms for up to about eight steps at Γ, and r²SCAN at one other k-point lined up the sheet and the film's middle by the potentials at their atoms. The insulator's edges are medians over 6 cells of the glass alone, which PET-MAD quenched and r²SCAN relaxed. They are from PBE0 with 1/ε∞ of exact exchange, in one snapshot of PET-MAD's zero-point and 300 K vibrations. The sheet is cut from the 2H crystal, as r²SCAN+rVV10 relaxes that. Its edges are the free sheet's in HSE06, each moved as spin–orbit coupling moves r²SCAN's. The code is our DFT code, but for the crystal, the spin–orbit shifts and the glass's ε∞, which are VASP's.", "check_against_measurements": {"summary": "This method failed its check, against 20 barriers for holes by photoemission on MoS₂ and WS₂ of one or more layers. A change of insulator was 1.31 eV off (root mean square), where 0.5 was allowed and predicting no change gives 1.28. The values were 1.0 eV off, and the worst, one each of TiO₂ and ZnO, 2.5 eV. Three changes of channel on silica were 0.95 eV off, against 0.57. Six conduction edges by internal photoemission were from 0.4 eV too low to 1.4 eV too high. These figures are from before hydrogen was tethered to the anions in the melt. The channel's gap, which the barrier for electrons subtracts, is unchecked, as are the density, the permittivity and the bonds.", "properties": {}}, "caveats": ["The barriers rest on the dipoles of the film's faces, which the potential and the assumed amount of hydrogen set, and the standard errors leave that out. The potential feels no long-range field, and nothing keeps a film unpolarised. So a stack's barriers are for the film's middle, between faces whose own can differ by 2 eV. An insulator that is grown on a sheet may meet it quite differently, and its screening of the sheet's gap isn't included.", "A stack has a gap if r²SCAN gives it over 0.3 eV at its one k-point. The others are averaged in, and the mean is unsound if they are the majority.", "By our own rule, a cell is partly crystallised if its cations' strongest Bragg peak is over half a perfect crystal's. Glassy ones have 0.15 to 0.4 of it, and some lie between.", "The hybrid's gaps of these glasses can miss those of real films by about 2 eV either way. Silica's is 9.9 eV against a measured 8.9 (Afanas'ev and Stesmans, 2000).", "The quick quench leaves defects in some films, such as molecules of water, or silicon with under four anions."], "this_stack": {"electron_barrier_ev": 1.798, "hole_barrier_ev": 3.019, "r2scan_gap_at_one_k_point_ev": 1.516}, "mean_of_all_stacks": {"electron_barrier_ev": 1.745, "hole_barrier_ev": 3.071, "percent_with_a_gap": 100.0}, "partly_crystallised": false, "strongest_bragg_peak_of_the_cations": 0.371, "closest_pair_across_without_hydrogen": {"atoms": "Te–O", "angstrom": 3.19}, "hydrogens_on_no_anion": 0, "oxygens_with_two_or_more_hydrogens": 0, "quench_ps": 14.1, "structure_from_learned_potential": {"lattice_angstrom": [[12.271, 0.0, 0.0], [-6.135, 10.627, 0.0], [0.0, 0.0, 25.518]], "sites_fractional": [["Mo", 0.1742, 0.6629, 0.0715], ["Te", 0.8409, 0.3274, 0.0029], ["Te", 0.8406, 0.3288, 0.1431], ["Mo", 0.3416, 0.9959, 0.0717], ["Te", 0.0066, 0.6623, 0.0016], ["Te", 0.008, 0.6624, 0.1424], ["Mo", 0.1768, 0.163, 0.0727], ["Te", 0.84, 0.8279, 0.0021], ["Te", 0.8399, 0.8272, 0.1433], ["Mo", 0.3399, 0.4948, 0.0721], ["Te", 0.007, 0.1597, 0.0049], ["Te", 0.006, 0.1592, 0.1416], ["Mo", 0.5073, 0.8293, 0.0723], ["Te", 0.1731, 0.4945, 0.0017], ["Te", 0.1752, 0.4979, 0.1424], ["Mo", 0.5076, 0.3284, 0.0718], ["Te", 0.1741, 0.9955, 0.0019], ["Te", 0.1759, 0.997, 0.1423], ["Mo", 0.6741, 0.6613, 0.0724], ["Te", 0.3409, 0.3286, 0.0014], ["Te", 0.3422, 0.3298, 0.1428], ["Mo", 0.8374, 0.9922, 0.073], ["Te", 0.5071, 0.6618, 0.0019], ["Te", 0.5067, 0.6616, 0.1425], ["Mo", 0.6741, 0.1611, 0.0727], ["Te", 0.3414, 0.8291, 0.0012], ["Te", 0.34, 0.829, 0.1422], ["Mo", 0.8408, 0.4953, 0.0724], ["Te", 0.5091, 0.1619, 0.001], ["Te", 0.5073, 0.1622, 0.1423], ["Mo", 0.0074, 0.8294, 0.0724], ["Te", 0.6746, 0.4951, 0.0017], ["Te", 0.6735, 0.4944, 0.1424], ["Mo", 0.008, 0.3299, 0.0732], ["Te", 0.6741, 0.9951, 0.0018], ["Te", 0.6725, 0.9943, 0.1434], ["O", 0.3274, 0.7171, 0.5242], ["O", 0.4105, 0.0765, 0.6479], ["O", 0.8549, 0.6345, 0.8167], ["O", 0.1737, 0.9095, 0.8049], ["Hf", 0.5986, 0.1774, 0.8373], ["O", 0.3562, 0.7667, 0.8077], ["Hf", 0.0434, 0.6208, 0.6924], ["Hf", 0.2111, 0.0144, 0.4263], ["O", 0.7681, 0.8009, 0.3469], ["Hf", 0.892, 0.5208, 0.5388], ["O", 0.8964, 0.5272, 0.6207], ["O", 0.3817, 0.2849, 0.712], ["Lu", 0.0501, 0.8772, 0.6493], ["O", 0.8632, 0.9753, 0.557], ["O", 0.5894, 0.3378, 0.8424], ["Hf", 0.1025, 0.387, 0.7309], ["O", 0.6785, 0.8254, 0.613], ["O", 0.2133, 0.1835, 0.4276], ["Hf", 0.6967, 0.7826, 0.6925], ["Hf", 0.2177, 0.2068, 0.6642], ["Hf", 0.075, 0.2346, 0.4389], ["O", 0.1669, 0.039, 0.7046], ["O", 0.2256, 0.0537, 0.5143], ["Hf", 0.9554, 0.8035, 0.7846], ["Hf", 0.4091, 0.8231, 0.4583], ["O", 0.1538, 0.3273, 0.6595], ["Hf", 0.502, 0.327, 0.3258], ["O", 0.8229, 0.8111, 0.7454], ["O", 0.3474, 0.2541, 0.602], ["O", 0.383, 0.109, 0.7731], ["Lu", 0.8672, 0.3293, 0.6423], ["Hf", 0.7728, 0.9838, 0.4865], ["O", 0.7818, 0.3397, 0.8023], ["O", 0.8878, 0.1755, 0.4753], ["O", 0.8489, 0.3371, 0.5543], ["O", 0.7947, 0.6574, 0.4107], ["O", 0.576, 0.4918, 0.7789], ["Hf", 0.3745, 0.5504, 0.3833], ["Hf", 0.9792, 0.2776, 0.5407], ["O", 0.1076, 0.2228, 0.5278], ["O", 0.0623, 0.6415, 0.5145], ["O", 0.6223, 0.4294, 0.6032], ["O", 0.0683, 0.4732, 0.6633], ["O", 0.2998, 0.4978, 0.7405], ["Hf", 0.3705, 0.114, 0.5702], ["O", 0.2923, 0.9938, 0.3593], ["O", 0.5722, 0.4001, 0.3972], ["O", 0.3233, 0.204, 0.2974], ["Hf", 0.7504, 0.1193, 0.7337], ["Hf", 0.7447, 0.5323, 0.6567], ["O", 0.7858, 0.8112, 0.4838], ["Hf", 0.1434, 0.826, 0.5176], ["Hf", 0.1963, 0.2826, 0.3085], ["O", 0.605, 0.6308, 0.5525], ["O", 0.2968, 0.9008, 0.4612], ["O", 0.2821, 0.4194, 0.4483], ["O", 0.1054, 0.0672, 0.6143], ["O", 0.3139, 0.6473, 0.4282], ["Hf", 0.7308, 0.4725, 0.7827], ["Hf", 0.4786, 0.4483, 0.5795], ["Hf", 0.7935, 0.7737, 0.5632], ["O", 0.0277, 0.7722, 0.7225], ["O", 0.6211, 0.132, 0.4376], ["Hf", 0.172, 0.0157, 0.3045], ["O", 0.7495, 0.4123, 0.4869], ["O", 0.45, 0.0176, 0.8557], ["O", 0.6408, 0.3656, 0.7073], ["O", 0.4785, 0.3865, 0.5058], ["O", 0.9791, 0.032, 0.4604], ["O", 0.8598, 0.5333, 0.7192], ["Hf", 0.3491, 0.8675, 0.6386], ["Hf", 0.4837, 0.0781, 0.3845], ["O", 0.3262, 0.6812, 0.6497], ["O", 0.3977, 0.4789, 0.6453], ["Hf", 0.718, 0.0238, 0.6133], ["O", 0.2123, 0.2074, 0.8401], ["Hf", 0.6425, 0.8769, 0.353], ["O", 0.5166, 0.9065, 0.6094], ["O", 0.6276, 0.5913, 0.6824], ["O", 0.3524, 0.5269, 0.555], ["O", 0.3616, 0.8686, 0.7187], ["O", 0.7263, 0.1921, 0.885], ["Hf", 0.6863, 0.2222, 0.5025], ["Hf", 0.652, 0.6138, 0.3594], ["O", 0.7349, 0.9713, 0.6945], ["O", 0.6126, 0.4972, 0.2988], ["O", 0.9091, 0.275, 0.7162], ["O", 0.8387, 0.7404, 0.6403], ["O", 0.9621, 0.474, 0.8896], ["O", 0.6744, 0.9747, 0.2902], ["O", 0.8136, 0.6267, 0.5363], ["O", 0.4995, 0.906, 0.3869], ["O", 0.5245, 0.6874, 0.3431], ["O", 0.0452, 0.3453, 0.8054], ["O", 0.6939, 0.1515, 0.6584], ["O", 0.5538, 0.1971, 0.3279], ["O", 0.1498, 0.5935, 0.7446], ["Hf", 0.2331, 0.5273, 0.4965], ["Lu", 0.6715, 0.54, 0.4748], ["Hf", 0.8933, 0.3144, 0.853], ["O", 0.5326, 0.1786, 0.5399], ["O", 0.7704, 0.9568, 0.4088], ["O", 0.5933, 0.1223, 0.7594], ["O", 0.1675, 0.3467, 0.2413], ["Hf", 0.8915, 0.8572, 0.4137], ["Hf", 0.3969, 0.3297, 0.4361], ["O", 0.2572, 0.4917, 0.3209], ["Hf", 0.4912, 0.1934, 0.709], ["Hf", 0.464, 0.4926, 0.7238], ["O", 0.0665, 0.391, 0.4703], ["O", 0.0123, 0.8546, 0.5622], ["Hf", 0.2053, 0.084, 0.7791], ["Hf", 0.348, 0.6901, 0.74], ["O", 0.5219, 0.7003, 0.7271], ["O", 0.016, 0.9911, 0.8067], ["Hf", 0.0143, 0.1576, 0.8133], ["O", 0.0628, 0.956, 0.3704], ["O", 0.0745, 0.258, 0.3647], ["O", 0.1228, 0.2132, 0.7473], ["O", 0.2877, 0.9215, 0.5732], ["O", 0.8366, 0.1123, 0.7998], ["O", 0.571, 0.8502, 0.4924], ["Hf", 0.0557, 0.0406, 0.5366], ["Hf", 0.3422, 0.9188, 0.7971], ["Hf", 0.2422, 0.4995, 0.6237], ["O", 0.1469, 0.7648, 0.6426], ["O", 0.5308, 0.5696, 0.4242], ["O", 0.1279, 0.8747, 0.2567], ["O", 0.9769, 0.2061, 0.8876], ["O", 0.7038, 0.0743, 0.5388], ["O", 0.0864, 0.1062, 0.2839], ["O", 0.408, 0.1652, 0.4279], ["O", 0.1187, 0.4558, 0.5642], ["O", 0.9004, 0.1875, 0.6091], ["Lu", 0.4989, 0.7396, 0.5647], ["O", 0.3682, 0.3819, 0.3582], ["O", 0.0544, 0.8566, 0.4582], ["H", 0.0502, 0.8213, 0.2389], ["H", 0.1084, 0.2745, 0.2212], ["H", 0.7372, 0.0544, 0.2766], ["H", 0.222, 0.5217, 0.295], ["H", 0.5209, 0.3547, 0.8391], ["H", 0.2241, 0.1871, 0.8754], ["H", 0.9567, 0.5464, 0.8791], ["H", 0.0473, 0.2529, 0.9109]]}, "structure_after_r2scan": {"lattice_angstrom": [[12.271, 0.0, 0.0], [-6.135, 10.627, 0.0], [0.0, 0.0, 25.518]], "sites_fractional": [["Mo", 0.2554, 0.6929, 0.0638], ["Te", 0.9071, 0.3571, 0.9925], ["Te", 0.9052, 0.3587, 0.1381], ["Mo", 0.3896, 0.0091, 0.0638], ["Te", 0.0726, 0.6939, 0.9999], ["Te", 0.0727, 0.6932, 0.1275], ["Mo", 0.2589, 0.1933, 0.0648], ["Te", 0.9062, 0.8596, 0.9902], ["Te", 0.9058, 0.8583, 0.1382], ["Mo", 0.3894, 0.5095, 0.0648], ["Te", 0.076, 0.1926, 0.0033], ["Te", 0.072, 0.1896, 0.128], ["Mo", 0.5724, 0.8752, 0.0644], ["Te", 0.2387, 0.5251, 0.9908], ["Te", 0.2411, 0.5288, 0.1387], ["Mo", 0.5735, 0.3761, 0.064], ["Te", 0.2403, 0.0268, 0.9903], ["Te", 0.2412, 0.027, 0.1379], ["Mo", 0.7566, 0.6923, 0.0638], ["Te", 0.4068, 0.3603, 0.9908], ["Te", 0.4081, 0.3607, 0.1385], ["Mo", 0.888, 0.0072, 0.0644], ["Te", 0.5725, 0.6922, 0.0004], ["Te", 0.5736, 0.6927, 0.1284], ["Mo", 0.7544, 0.191, 0.0642], ["Te", 0.4064, 0.8588, 0.99], ["Te", 0.4055, 0.8587, 0.1378], ["Mo", 0.8901, 0.51, 0.0639], ["Te", 0.5718, 0.1923, 0.0002], ["Te", 0.572, 0.1922, 0.1281], ["Mo", 0.0731, 0.8772, 0.0642], ["Te", 0.7402, 0.5256, 0.9898], ["Te", 0.74, 0.5259, 0.1377], ["Mo", 0.0745, 0.3763, 0.0657], ["Te", 0.7386, 0.0249, 0.9903], ["Te", 0.7387, 0.0254, 0.1381], ["O", 0.31, 0.7111, 0.5271], ["O", 0.386, 0.0655, 0.6514], ["O", 0.8411, 0.6254, 0.8185], ["O", 0.1528, 0.902, 0.8065], ["Hf", 0.5867, 0.1729, 0.8417], ["O", 0.3445, 0.7639, 0.8096], ["Hf", 0.0266, 0.6133, 0.696], ["Hf", 0.1929, 0.0071, 0.4266], ["O", 0.7491, 0.7907, 0.3493], ["Hf", 0.8724, 0.5119, 0.5413], ["O", 0.8814, 0.5216, 0.623], ["O", 0.3637, 0.2757, 0.7147], ["Lu", 0.0373, 0.8694, 0.6505], ["O", 0.8519, 0.9697, 0.5589], ["O", 0.5701, 0.3294, 0.8423], ["Hf", 0.0842, 0.3705, 0.7349], ["O", 0.6634, 0.8218, 0.6147], ["O", 0.1957, 0.1764, 0.4306], ["Hf", 0.6809, 0.7757, 0.6941], ["Hf", 0.2087, 0.2014, 0.665], ["Hf", 0.0587, 0.229, 0.4404], ["O", 0.1361, 0.033, 0.707], ["O", 0.2092, 0.0433, 0.5129], ["Hf", 0.9378, 0.7956, 0.7873], ["Hf", 0.394, 0.8159, 0.461], ["O", 0.136, 0.3133, 0.6614], ["Hf", 0.486, 0.3155, 0.3301], ["O", 0.8027, 0.7989, 0.7477], ["O", 0.3415, 0.2549, 0.6049], ["O", 0.3579, 0.0947, 0.7717], ["Lu", 0.8503, 0.3224, 0.6455], ["Hf", 0.7552, 0.975, 0.4884], ["O", 0.7651, 0.3309, 0.8057], ["O", 0.8732, 0.1659, 0.4772], ["O", 0.8296, 0.3281, 0.5574], ["O", 0.7754, 0.6489, 0.4134], ["O", 0.5634, 0.4889, 0.7791], ["Hf", 0.3543, 0.541, 0.3856], ["Hf", 0.9596, 0.2669, 0.543], ["O", 0.0893, 0.2126, 0.5313], ["O", 0.043, 0.6311, 0.5162], ["O", 0.6131, 0.4275, 0.6036], ["O", 0.0532, 0.4637, 0.668], ["O", 0.2804, 0.4914, 0.7411], ["Hf", 0.3401, 0.1015, 0.5734], ["O", 0.2748, 0.9842, 0.3608], ["O", 0.5576, 0.3967, 0.4006], ["O", 0.3068, 0.1942, 0.3018], ["Hf", 0.7322, 0.1113, 0.7369], ["Hf", 0.7289, 0.5266, 0.6592], ["O", 0.7706, 0.805, 0.4862], ["Hf", 0.1263, 0.8162, 0.5178], ["Hf", 0.1841, 0.2759, 0.3098], ["O", 0.5894, 0.6261, 0.5553], ["O", 0.2802, 0.8917, 0.4624], ["O", 0.2628, 0.4111, 0.4511], ["O", 0.1222, 0.0604, 0.6105], ["O", 0.2991, 0.6401, 0.4318], ["Hf", 0.7145, 0.4638, 0.7846], ["Hf", 0.4654, 0.4441, 0.5823], ["Hf", 0.7786, 0.7675, 0.5653], ["O", 0.0062, 0.7634, 0.7242], ["O", 0.5935, 0.1171, 0.4443], ["Hf", 0.1551, 0.0077, 0.3048], ["O", 0.7267, 0.4017, 0.4909], ["O", 0.4333, 0.0143, 0.8568], ["O", 0.6233, 0.3583, 0.7086], ["O", 0.4602, 0.3813, 0.5087], ["O", 0.9636, 0.0237, 0.4612], ["O", 0.8421, 0.5227, 0.7216], ["Hf", 0.332, 0.8613, 0.6409], ["Hf", 0.4639, 0.0656, 0.3872], ["O", 0.3124, 0.6754, 0.6508], ["O", 0.379, 0.4691, 0.6482], ["Hf", 0.6988, 0.0173, 0.6165], ["O", 0.1902, 0.1957, 0.8441], ["Hf", 0.6242, 0.8646, 0.3544], ["O", 0.4996, 0.9018, 0.6114], ["O", 0.6081, 0.5843, 0.6811], ["O", 0.3353, 0.52, 0.5584], ["O", 0.3481, 0.8644, 0.7208], ["O", 0.7154, 0.1942, 0.8897], ["Hf", 0.6604, 0.2121, 0.5081], ["Hf", 0.6317, 0.6017, 0.3618], ["O", 0.7161, 0.9634, 0.6972], ["O", 0.5948, 0.4841, 0.3019], ["O", 0.8908, 0.2645, 0.719], ["O", 0.8234, 0.736, 0.6428], ["O", 0.9461, 0.4941, 0.8821], ["O", 0.652, 0.9543, 0.29], ["O", 0.7986, 0.6213, 0.5378], ["O", 0.4831, 0.8959, 0.3893], ["O", 0.505, 0.6755, 0.3454], ["O", 0.0204, 0.3362, 0.8086], ["O", 0.6746, 0.1457, 0.6615], ["O", 0.5405, 0.1878, 0.3326], ["O", 0.1364, 0.5963, 0.7478], ["Hf", 0.2151, 0.5197, 0.4998], ["Lu", 0.6534, 0.5332, 0.4773], ["Hf", 0.8824, 0.3217, 0.8595], ["O", 0.5053, 0.1653, 0.5448], ["O", 0.75, 0.9465, 0.4112], ["O", 0.5761, 0.117, 0.7628], ["O", 0.1886, 0.3501, 0.2401], ["Hf", 0.8738, 0.848, 0.4148], ["Hf", 0.3789, 0.3233, 0.4389], ["O", 0.2355, 0.4851, 0.3241], ["Hf", 0.4763, 0.1832, 0.7113], ["Hf", 0.4485, 0.4899, 0.7255], ["O", 0.0482, 0.3834, 0.4738], ["O", 0.9945, 0.8457, 0.5633], ["Hf", 0.1839, 0.0779, 0.7815], ["Hf", 0.3313, 0.6858, 0.7422], ["O", 0.5053, 0.6916, 0.7291], ["O", 0.9942, 0.9829, 0.8086], ["Hf", 0.9887, 0.1466, 0.8186], ["O", 0.0442, 0.9469, 0.3711], ["O", 0.0611, 0.2538, 0.3668], ["O", 0.1026, 0.2095, 0.7534], ["O", 0.2642, 0.9096, 0.5757], ["O", 0.8122, 0.0963, 0.8023], ["O", 0.5556, 0.8439, 0.4967], ["Hf", 0.0393, 0.031, 0.5361], ["Hf", 0.3232, 0.9126, 0.7994], ["Hf", 0.2233, 0.4899, 0.6277], ["O", 0.1316, 0.7567, 0.647], ["O", 0.5106, 0.5607, 0.427], ["O", 0.1246, 0.8799, 0.2541], ["O", 0.9539, 0.1988, 0.8912], ["O", 0.6899, 0.07, 0.5416], ["O", 0.072, 0.1016, 0.2856], ["O", 0.3908, 0.1608, 0.4267], ["O", 0.1007, 0.4446, 0.5679], ["O", 0.8822, 0.1795, 0.6126], ["Lu", 0.4801, 0.7317, 0.5684], ["O", 0.3522, 0.3742, 0.3612], ["O", 0.0366, 0.8478, 0.4591], ["H", 0.102, 0.8133, 0.2294], ["H", 0.1447, 0.2843, 0.2144], ["H", 0.7171, 0.0118, 0.267], ["H", 0.227, 0.5179, 0.2911], ["H", 0.5008, 0.3456, 0.8425], ["H", 0.2083, 0.1846, 0.8799], ["H", 0.9285, 0.5548, 0.8659], ["H", 0.0131, 0.2203, 0.92]]}, "definitions": "The barrier for holes is the channel's valence edge less the insulator's, and that for electrons is the insulator's conduction edge less the channel's. By our own rule, the glass's valence edge passes over one filled level for every 20 anions, which in oxides usually puts it 0.2 to 0.7 eV under the highest, and with nitrogen can put it further. Its conduction edge passes over up to as many empty levels that are spread over fewer than ten atoms.", "run_times": ["r²SCAN and HSE06 on the channel in our DFT code, 2 runs (3 to 12 atoms): 17 to 235 s each on 16 vCPUs (AMD EPYC, Intel Xeon).", "melt, quench and vibrations of the glass with PET-MAD, 6 runs (106 atoms): 2,102 to 2,278 s each on 4 vCPUs (AMD EPYC).", "r²SCAN relaxation of the glass in our DFT code, 6 runs (106 atoms): 373 to 878 s each on 16 vCPUs (AMD EPYC, Intel Xeon).", "levels of the glass in our DFT code, once with HSE06 and twice with dielectric-dependent PBE0, 6 runs (106 atoms): 499 to 894 s each on 16 vCPUs (AMD EPYC, Intel Xeon).", "melt and quench of the film with PET-MAD, 16 runs (145 atoms): 1,358 to 2,782 s each on 4 vCPUs (AMD EPYC, Intel Xeon).", "relaxation of the sheet on the film with PET-MAD and D3, 16 runs (181 atoms): 408 to 820 s each on 4 vCPUs (AMD EPYC, Intel Xeon).", "r²SCAN+rVV10 relaxation of the stack in our DFT code, 16 runs (181 atoms): 124 to 483 s each on 16 vCPUs (AMD EPYC, Intel Xeon)."]}